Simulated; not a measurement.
{"step": "Al(Me-amd)(C2H5)2* → Al(Me-amd)(C2H5)* + C2H5*", "abbreviations": {"Me-amd": "N,N'-dimethylacetamidinate, C4H9N2"}, "face": "θ-CuAl₂(001)", "about": "Part of a network of reactions for the thermal atomic layer deposition of CuAl2 on itself. The slab was cut from the crystal at rev-vdW-DF2's lattice (a = 6.044, c = 4.870 Å), and is 7.1 Å thick, with its lowest 55% of atoms held and Al outermost. In rev-vdW-DF2 it had the lowest surface energy of 29 endings of 9 low-index faces that aren't polar, each in its smallest cell, at chemical potentials midway between those of the film's equilibria with its two neighbouring solids. In rev-vdW-DF2's tests of this slab with Cl, CO and an adatom, a finer k-mesh than the energies' moved an energy of adsorption by up to 0.07 eV (5.8%), a wider cell (where the site was the same) by 0.02 eV (1.8%), and more held layers by 0.10 eV (8.0%), where the percentages are of those energies' mean size. The film is taken to be this form of the crystal, though it may grow in another, or be amorphous.", "method": "Plane-wave PAW DFT in our DFT code. rev-vdW-DF2 made the structures and vibrations, from starts that learned potentials proposed, and r²SCAN+rVV10, optB88-vdW and RPBE are single points on those structures. optB88-vdW is close kin to rev-vdW-DF2, so their agreement shows little, and RPBE has no dispersion, so it binds large fragments too weakly. A star marks what is adsorbed. Each fragment is alone in its cell on a clean face, where a film that grows is crowded and rough. Energies are electronic, with no zero-point energy unless they say so. The slab is Al80Cu30, with its lowest 60 atoms held, in a cell of 1.83 nm² by 27.5 Å, with a dipole correction. Its k-mesh is 2×2 shifted for structures and 3×3 for energies, which are extrapolated from a Gaussian smearing of 0.2 eV. Each energy had a search for lower electronic states. rev-vdW-DF2's also tested for a magnet, and the other methods have spin only where it found one. Wavenumbers are with the slab held still, so by the reduced mass the stretch of a bond to one of its atoms is too low, by up to about half where that atom is much the lighter. Reactants and products are each at their lowest found, and apart, from runs that aren't among those timed here. Free molecules and solids were relaxed in rev-vdW-DF2 too, in cells and meshes of their own, and each method has one cutoff for them and the slab. Atoms count as bonded within 1.22 times the sum of their covalent radii plus 0.1 Å, and hollows of different stacking aren't told apart.", "search": "The learned potential PET-MAD began 18 scans and 40 guesses with the bonds half made, and refined the lowest, which it also tried at 24 other places. Another learned potential climbed from 32 copies of the lowest tops. DFT tried 4 of the lowest paths, and a lower one may exist. Moves between sites and conformers are taken to be faster than the step. One calculator jumped between all these structures, which is the likely cause of any warning on its trajectory's energy.", "known_errors": ["Against 15 barriers of small molecules on Ru, Rh, Ir and NiAl, derived from measurements (three are those of functionals that match molecular beams, one of them RPBE), the mean absolute error was 0.41 eV (46% of the mean size) in rev-vdW-DF2, 0.50 (55%) in r²SCAN+rVV10, 0.35 (39%) in optB88-vdW and 0.16 (18%) in RPBE. On average rev-vdW-DF2 put the 7 from the gas 0.56 eV (77%) too low, the 5 splittings on the surface 0.29 eV (31%) too low and the 3 recombinations 0.28 eV (22%) too high. In rev-vdW-DF2, 29 differences between them of over 0.2 eV (0.87 on average) were 58% off, and 86% had the right sign. So rev-vdW-DF2 missed our pass mark (0.2 eV and 25%, with differences under 50% off and 85% right in sign). RPBE met it. Trends between faces are barely tested. No measured case had a halogen, a precursor or a large ligand, or was on Mo or a silicide.", "In all 26 whole reactions that were checked against tabulated enthalpies (of metal halides, carbonyls and RuO₄), all four methods put the way from the gaseous precursor to the film too far uphill, by a mean 1.6 to 1.9 eV a molecule (47% to 57% of the mean size). Their spread doesn't show this error, and how it's shared among the steps is unknown.", "A random 162 steps were searched again on PET-MAD alone, about three times as hard and from another seed. In rev-vdW-DF2 its top was over 0.1 eV lower (about 14% of a typical barrier) in 24, and that much higher in 11. Only 10 of the lower ones were converged saddles that lead to the products, and those were at most 0.5 eV lower.", "As a test of the program alone, VASP made r²SCAN+rVV10 single points on the same structures for 1099 steps of smaller fragments without spin. Its barriers differed from our DFT code's by a mean 0.004 eV (0.6% of their mean size), and by at most 0.03."], "outcome": "The top is a saddle that was converged on DFT's forces, with a negative curvature along its mode. DFT relaxations from its two sides gave the structures before and after it. Those could stop at 0.05 eV/Å, so either may be a shelf and no true minimum.", "top_above_the_reactants_eV": {"rev-vdW-DF2": 0.54, "r²SCAN+rVV10": 0.5, "optB88-vdW": 0.61, "RPBE": 0.71, "range": "0.21 eV, 36% of their mean size (0.11 eV without RPBE)"}, "top_above_the_free_molecule_eV": {"rev-vdW-DF2": -1.25, "r²SCAN+rVV10": -1.5, "optB88-vdW": -1.34, "RPBE": 0.79, "range": "2.29 eV, 188% of their mean size (0.25 eV without RPBE)", "signs": "differ, but only by RPBE's"}, "reaction_energy_eV": {"rev-vdW-DF2": -0.22, "r²SCAN+rVV10": -0.05, "optB88-vdW": -0.23, "RPBE": -0.45, "range": "0.40 eV, 168% of their mean size (0.18 eV without RPBE)", "signs": "agree"}, "rates": {"about": "By transition-state theory, at kT/h over the highest in free energy of the top and the two sides, with no tunnelling, diffusion or count of equivalent paths. Where two fragments meet, a constant is per site, and is to be multiplied by both coverages. The adsorbate's atoms vibrate harmonically on a rigid slab, with imaginary modes and those under 50 cm⁻¹ raised to that, which understates the entropy of what is loosely bound.", "°C": [200, 300, 400], "forward": {"rev-vdW-DF2_zero_point_change_to_the_top_eV": 0.02, "rev-vdW-DF2_prefactor_over_the_top_at_300_°C_per_s": "1.9e+11", "log10_rate_constant_per_s": {"rev-vdW-DF2": [5.3, 6.3, 7.1], "r²SCAN+rVV10": [5.7, 6.7, 7.4], "optB88-vdW": [4.5, 5.7, 6.5], "RPBE": [3.5, 4.9, 5.8], "range": [2.2, 1.8, 1.6], "range_without_RPBE": [1.2, 1.0, 0.9]}}, "backward": {"rev-vdW-DF2_zero_point_change_to_the_top_eV": 0.03, "rev-vdW-DF2_prefactor_over_the_top_at_300_°C_per_s": "1.0e+11", "log10_rate_constant_per_s": {"rev-vdW-DF2": [2.6, 4.1, 5.1], "r²SCAN+rVV10": [4.9, 5.9, 6.7], "optB88-vdW": [1.8, 3.4, 4.5], "RPBE": [-1.6, 0.6, 2.1], "range": [6.5, 5.3, 4.6], "range_without_RPBE": [3.1, 2.5, 2.2]}}, "from_the_gas": {"about": "Of an ideal gas that is trapped at every collision, and then either leaves or takes this step, on 15 sites a nm².", "collisions_per_site_and_s_at_10_Pa": [6200.0, 5600.0, 5200.0], "log10_chance_per_collision": {"rev-vdW-DF2": [0.0, -0.3, -1.5], "r²SCAN+rVV10": [0.0, 0.0, -0.2], "optB88-vdW": [0.0, -0.1, -0.9], "RPBE": [-19.5, -17.9, -16.8], "range": [19.5, 17.9, 16.6], "range_without_RPBE": [0.0, 0.3, 1.3]}}}, "in_rev-vdW-DF2": {"apart": {"Al(Me-amd)(C2H5)2*": "N to 1 Al (×2); C to 1 Al", "Al(Me-amd)(C2H5)*": "Al to 3 Al; N to 1 Al (×2); C to 1 Al", "C2H5*": "C to 1 Al"}, "along_the_path": {"before": {"eV_against_the_top_on_the_structures_mesh": -0.55, "parting_Al1–C9_Å": 1.98, "bonded": "N to 1 Al (×2); C to 1 Al"}, "top": {"eV_against_the_top_on_the_structures_mesh": 0.0, "parting_Al1–C9_Å": 2.19, "bonded": "Al to 2 Al; C to 1 Al (×2); H to 1 Al; N to 1 Al (×2)"}, "after": {"eV_against_the_top_on_the_structures_mesh": -0.45, "parting_Al1–C9_Å": 3.56, "bonded": "Al to 3 Al and 1 Cu; C to 1 Al (×2); N to 1 Al (×2)"}}, "at_the_top": {"bonds_to_the_slab_Å": {"Al1–Al(s)": [3.07, 3.16], "C9–Al(s)": [2.3], "H10–Al(s)": [1.98], "N20–Al(s)": [2.01], "C21–Al(s)": [2.15], "N26–Al(s)": [1.92]}, "own_bonds_Å": {"Al1–C2": 2.0, "C2–C5": 1.54, "Al1–C9": 2.19, "C9–C12": 1.54, "Al1–N20": 1.96, "C16–N20": 1.48, "N20–C21": 1.53, "C21–C22": 1.52, "Al1–N26": 2.04, "C21–N26": 1.53, "N26–C27": 1.48}, "bader_charge_e": -1.73, "bader_charges_e": {"Al1": 2.25, "C2": -0.62, "C5": 0.03, "C9": -0.78, "C12": 0.02, "C16": 0.3, "N20": -1.48, "C21": -0.07, "C22": 0.01, "N26": -1.49, "C27": 0.3}, "work_function_eV": {"clean": 4.06, "with_it": 3.58}, "largest_move_of_a_slab_atom_Å": 0.49, "wavenumbers_cm-1": "10 62 71 99 110 120 137 156 162 167 187 206 218 222 245 250 281 284 299 326 335 352 358 368 373 412 473 495 533 539 591 640 665 738 750 892 908 937 949 962 969 991 1021 1050 1069 1075 1097 1101 1129 1163 1175 1178 1216 1237 1350 1354 1365 1377 1389 1393 1405 1418 1421 1433 1435 1440 1445 1450 1455 1456 1457 2752 2884 2899 2905 2914 2917 2922 2947 2952 2964 2966 2975 2976 2982 2986 2991 3008 3012 3021", "structure_Å": "Al1 0.00 0.00 2.53; C2 0.60 0.60 4.33; H3 1.18 -0.19 4.84; H4 -0.28 0.78 4.97; C5 1.44 1.90 4.28; H6 2.36 1.77 3.70; H7 0.88 2.73 3.81; H8 1.73 2.25 5.29; C9 -1.76 1.30 2.60; H10 -2.47 1.97 2.06; H11 -1.21 2.06 3.19; C12 -2.69 0.46 3.49; H13 -3.29 1.10 4.16; H14 -3.38 -0.13 2.88; H15 -2.15 -0.25 4.15; C16 -1.52 -2.64 2.75; H17 -2.54 -2.24 2.65; H18 -1.54 -3.67 2.35; H19 -1.27 -2.69 3.82; N20 -0.58 -1.79 1.99; C21 0.83 -2.35 1.86; C22 1.21 -3.28 3.01; H23 1.08 -2.81 4.00; H24 2.26 -3.60 2.90; H25 0.60 -4.20 2.98; N26 1.63 -1.05 1.87; C27 2.85 -1.03 2.70; H28 3.61 -1.75 2.33; H29 3.30 -0.02 2.62; H30 2.66 -1.23 3.76; Al(s) -1.65 1.54 0.32; Al(s) -1.31 -1.45 0.15; Al(s) 0.99 -3.47 0.02; Al(s) 2.00 -0.66 0.03"}}, "notes": ["Whatever has over nine atoms other than H is in a wider cell than the rest. Each energy is taken against its own cell's clean slab.", "No barrier was sought between the gas and its adsorbed state."], "doubts": ["Some of these results are doubtful; see the notes after them."], "notes_on_the_results": {"doubts": ["On a rigid slab the saddle has no imaginary mode, so its lowest one is left out of the rates."]}, "run_times": ["a search for a fragment's poses with the learned potential PET-MAD (140 atoms): 1,531 s on 16 vCPUs (AMD EPYC).", "a search for a step's saddles with the learned potential PET-MAD (140 atoms): 2,066 s on 16 vCPUs (AMD EPYC).", "rev-vdW-DF2 search for a saddle and its ends in our DFT code, with the learned potential PET-MAD choosing the steps, 2 runs (140 atoms): 1,526 to 2,459 s each on 16 vCPUs (AMD EPYC, Intel Xeon).", "rev-vdW-DF2 relaxation of a slab in our DFT code (110 atoms): 31 s on 16 vCPUs (AMD EPYC).", "rev-vdW-DF2 single point on a slab in our DFT code, with a search for lower electronic states, 3 runs (110 to 140 atoms): 26 to 409 s each on 16 vCPUs (AMD EPYC, Intel Xeon).", "r²SCAN+rVV10 single point on a slab in our DFT code, with a search for lower electronic states, 2 runs (110 to 140 atoms): 165 to 263 s each on 16 vCPUs (AMD EPYC).", "optB88-vdW single point on a slab in our DFT code, with a search for lower electronic states, 2 runs (110 to 140 atoms): 61 to 205 s each on 16 vCPUs (AMD EPYC, Intel Xeon).", "RPBE single point on a slab in our DFT code, with a search for lower electronic states, 2 runs (110 to 140 atoms): 47 to 74 s each on 16 vCPUs (AMD EPYC).", "searches for saddles and their ends with a learned potential, and not DFT (140 atoms): 24 s on one shared H100.", "rev-vdW-DF2 force constants of an adsorbate by finite differences in our DFT code, 5 runs (140 atoms): 826 to 1,118 s each on 16 vCPUs (AMD EPYC)."]}